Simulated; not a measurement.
{"formula": "PdInGa4", "space_group": "I4/mcm", "property": "optical response and colour of a metal", "method": {"name": "r²SCAN", "program": "dft", "known_error": "In our tests on 21 metals, its reflectance near 633 nm missed the measured one by 4 percentage points in the median, but by 19 to 28 in copper, TiN and AuAl₂, and in an earlier test by 38 in VN."}, "notes": ["The spectrum is that of independent particles, without local fields or spin–orbit coupling. The free electrons' damping isn't calculated, but taken as 0.1 eV. The transitions between bands are smeared by 0.1 eV, and their lifetimes, which would smooth peaks and dips, are left out.", "A reflectance is a flat surface's at normal incidence, and the colour is that of its mirror reflection in daylight. They and ε are means over polarisations. The film is free-standing and has that mean ε, and the sunlight is AM1.5G. The sphere is far smaller than the wavelength, and a value for a range is a mean over photon energy.", "The lowest plasmon is taken as the first energy at which ε₁ rises through zero with an ε₂ under 2, or under 5 if that zero is sharp. The strongest peak of energy loss can lie far higher. Over 8 eV ε₁ often grazes zero, so the plasmon can be many eV wide, and another zero could have counted. Its energy hasn't been tested against measurement."], "structure": {"cell": {"a": 6.478, "c": 10.609}, "sites": [["Pd", "4a", 0, 0, 0.25], ["In", "4c", 0, 0, 0], ["Ga", "16l", 0.143, 0.643, 0.1478]], "relaxed_in": "r²SCAN", "starting_structure": "a calculated one from the Alexandria database"}, "values": {"unscreened_plasma_energy_of_free_electrons_eV": 4.89, "least_unscreened_plasma_energy_over_polarisations_eV": 4.1, "polarisation_of_plasmon_and_onset": "along c", "lowest_plasmon_eV": 13.83, "interband_onset_eV": null, "reflectance_percent": {"450 nm": 73, "550 nm": 71, "633 nm": 73, "650 nm": 73}, "permittivity_at_633_nm": {"ε1": -18, "ε2": 33}, "interband_ε2": {"0.5 eV": 76, "0.75 eV": 74, "1 eV": 81, "1.25 eV": 63, "1.5 eV": 56, "2 eV": 32, "3 eV": 16, "5 eV": 5.1}, "plasmonic_quality_−ε1/ε2_at_633_nm": 0.52, "colour_CIELAB": {"L*": 88, "a*": 1, "b*": -1, "C*": 1}, "sunlight_absorbed_by_an_opaque_piece_percent": 27, "daylight_through_a_10_nm_film_percent": 12, "width_of_hyperbolic_range_eV": 0.0, "absorption_of_a_small_sphere_in_water_um2_per_um3": {"400 to 700 nm": 8.2, "700 to 1350 nm": 2.3}, "mean_interband_ε2_from_800_to_2500_nm": 70}, "ground_state": {"method": "r²SCAN", "program": "dft", "energy_above_hull_meV_per_atom": 68, "magnetic_order": "none"}, "notes_on_the_results": {"notes": ["The free electrons' plasma energy is 4.89 eV (4.1 across c and 6.2 along c). The plasmon is given for light polarised along c, where the crystal conducts best. With the transitions between bands, the lowest plasmon lies at 13.83 eV, where that polarisation's ε₁ rises through zero and ε₂, with the free electrons' part, is 0.40.", "For light polarised along c, the ε₂ of the transitions between bands is already over 1 at 0.3 eV, the lowest energy that is looked at, so no onset is given. A clear window, in which it stays under 1 just above the plasmon, is looked for only where the plasmon lies under 5 eV.", "At 633 nm, by axis, ε is −10 + 38i across c and −32 + 24i along c. Depending on the polarisation, it reflects 68% across c and 82% along c, a contrast of 14 points.", "The absorption of a small sphere of it in water has no strong, clear peak between 0.5 and 5 eV, but rises to 87 μm² per μm³ by 5 eV. The sphere's plasmon needs ε₁ near −3.5 and a small ε₂.", "From 0.53 eV to 1.47 eV, ε₁ is negative for one polarisation and positive for another. But to count as hyperbolic it has to be larger in size than ε₂ in both, and no such range is 0.05 eV wide. Within that stretch it comes nearest at 0.75 eV, where ε is 20 + 66i across c and −33 + 106i along c."]}, "run_times": {"this_property": ["r²SCAN single point with independent-particle optics (12 atoms, 256 k-points, 159 bands, k·p interpolation between the k-points): 2.3 min on 4 vCPUs (AMD EPYC)."]}}